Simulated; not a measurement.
{"formula": "LiNiP4O12", "space_group": "Cc", "property": "magnetic ground state among collinear orders", "method": {"name": "r²SCAN+U (U = 2.4 eV on Ni)", "program": "dft", "known_error": "On oxides and halides with a U in our tests, it told rightly whether a magnet has a net moment or is an antiferromagnet in 158 of 184, missed measured ordered moments by 0.3 μB on average, and gave an order to 10 of 11 that really have none. Its competing phases and elements may have used any of our builds. Put on one zero, their energies agreed within 0.13 meV per atom in nine of ten, but about one magnetic run in fifty ended in another state."}, "notes": ["The moments are spins alone, and a site's is that within a sphere whose radius is about 0.4 of its atom's shortest bond.", "A label such as O1 counts that element's sites, in the structure's order.", "In our tests on oxides, the gap in r²SCAN with a U missed measured ones by 0.5 eV on average, and was about as often too wide as too narrow."], "caution": "Some of these results are doubtful; see the notes after them.", "structure": {"cell": {"a": 9.287, "b": 13.202, "c": 7.438, "beta": 100.49}, "sites": [["Li", "4a", 0.0054, 0.1458, 0.0165], ["Ni", "4a", 0.1863, 0.3664, 0.4438], ["P", "4a", 0.0647, 0.4206, 0.0234], ["P", "4a", 0.0902, 0.1674, 0.6164], ["P", "4a", 0.2736, 0.1543, 0.3605], ["P", "4a", 0.3281, 0.4244, 0.8613], ["O", "4a", 0.0615, 0.27, 0.5247], ["O", "4a", 0.0503, 0.3632, 0.1904], ["O", "4a", 0.0811, 0.4661, 0.543], ["O", "4a", 0.1028, 0.1575, 0.8143], ["O", "4a", 0.1667, 0.1196, 0.2038], ["O", "4a", 0.1937, 0.3749, 0.9343], ["O", "4a", 0.2303, 0.1198, 0.5505], ["O", "4a", 0.3119, 0.2675, 0.3776], ["O", "4a", 0.3092, 0.4617, 0.3493], ["O", "4a", 0.3459, 0.3714, 0.6901], ["O", "4a", 0.4264, 0.0997, 0.3668], ["O", "4a", 0.4616, 0.4067, 0.0205]], "relaxed_in": "r²SCAN+U (U = 2.4 eV on Ni)", "starting_structure": "a calculated one from the Alexandria database"}, "values": {"magnetic_order": "antiferromagnetic", "kind_of_order_is_decided_in_this_method": true, "net_moment_μB_per_formula_unit": 0.0, "site_moments_μB": {"Ni": [1.09, -1.09], "O1": [0.04, -0.04], "O2": [0.06, -0.06], "O3": [0.03, -0.03], "O8": [0.05, -0.05], "O10": [0.05, -0.05]}, "list_of_orders": [{"order": "the ground state's order (spins opposed in all of the Ni–Ni pairs at 5.13 Å and none at 6.21 Å)", "energy_meV_per_magnetic_atom": -2.3}, {"order": "spins opposed in all of the Ni–Ni pairs at 5.13 Å and half at 6.21 Å", "energy_meV_per_magnetic_atom": -2.2}, {"order": "spins opposed in all of the Ni–Ni pairs at 5.13 Å and all at 6.21 Å", "energy_meV_per_magnetic_atom": -2.1}, {"order": "spins opposed in half of the Ni–Ni pairs at 5.13 Å and none at 6.21 Å", "energy_meV_per_magnetic_atom": -1.1}, {"order": "parallel spins", "energy_meV_per_magnetic_atom": 0}]}, "ground_state": {"method": "r²SCAN+U", "program": "dft", "energy_above_hull_meV_per_atom": 52}, "notes_on_the_results": {"notes": ["By their coarse meshes of k-points, the list's energies can be several meV off.", "Spins are opposed in all of the Ni–Ni pairs at 5.13 Å and in none at 6.21 Å. The spins form alternating (1 0 −1) layers, 3.1 Å apart.", "This is the lowest state found from 15 collinear starts. The list's distances and energies, per Ni, are from rougher runs with fewer k-points, on the structure relaxed from parallel spins. With the full k-points, and relaxed only where that promised a gain, this state lies 2.3 meV per Ni below parallel spins. Relaxing this order promised next to no gain, so its structure is the one to which the parallel start relaxed. The list leaves out further states, from −0.9 up.", "The electrons with a U may settle in several states, and this is the lowest that a search found in this cell. A run that starts from free atoms' orbitals, with high parallel spins, ends instead in another insulating state with moments of 2.0 μB. That lies 3 meV per atom above the lowest state that a search of the orbitals finds, with both on a starting guess that a learned potential had relaxed and DFT hadn't."]}}